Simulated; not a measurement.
{"formula": "CuCoAlSe4", "space_group": "P4_122", "property": "magnetic ground state among collinear orders", "method": {"name": "r²SCAN", "program": "dft", "known_error": "On metals of V to Ni other than oxides and halides in our tests, it told rightly whether a magnet has a net moment or is an antiferromagnet in 82 of 96, made strong magnets' net moments 14% too large on average, and gave moments to 13 of 22 that have no magnetic order. Its competing phases and elements may have used any of our builds. Put on one zero, their energies agreed within 0.13 meV per atom in nine of ten, but about one magnetic run in fifty ended in another state."}, "structure": {"cell": {"a": 7.229, "c": 10.179}, "sites": [["Cu", "4c", 0.2419, 0.2419, 0.375], ["Co", "4a", 0, 0.2472, 0], ["Al", "4b", 0.5, 0.2517, 0], ["Se", "8d", 0.0186, 0.2384, 0.7658], ["Se", "8d", 0.2384, 0.4799, -0.0008]], "relaxed_in": "r²SCAN", "starting_structure": "a calculated one from the Open Quantum Materials Database"}, "values": {"magnetic_order": "none", "kind_of_order_is_decided_in_this_method": true, "net_moment_μB_per_formula_unit": 0.0}, "ground_state": {"method": "r²SCAN", "program": "dft", "energy_above_hull_meV_per_atom": 36}, "notes_on_the_results": {"notes": ["No lower state came from starting with parallel or opposed spins.", "The ground state's Fermi level lies about 0.6 eV below a gap of about 0.7 eV, with 4 holes between them for every 28 atoms."]}}